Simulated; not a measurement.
{"formula": "La5Si3O13", "space_group": "P6_3/m", "property": "surface energy and band edges", "of": {"face": "(1 0 -1 1)", "termination": "half a plane of O, with La at 0.58 Å, O at 0.85 Å, half a plane of O at 0.98 Å and LaSiO at 1.34 Å beneath it as cut"}, "method": {"name": "r²SCAN on a slab, with HSE06 for the band edges that are marked so", "program": "dft", "known_error": "Magnets with a gap are untested, and on ten faces of other crystals ionisation energies were on average 0.8 eV too low in r²SCAN and 0.4 eV off in HSE06, and up to 1.7 and 1.1 too low."}, "notes": ["Those differ slightly, which adds to the error of any difference between the runs, and can by itself fail a check.", "The slab was started in the crystal's magnetic order, and no other was tried at the face.", "The band edges given are the crystal's own.", "The surface stress is rough: in our test on one face of a metal, it went from 0.8 to 1.9 N/m with the mesh and the thickness.", "The cut isn't flat, but goes round some atoms.", "The cut breaks 18.4 La–O (2.47 to 2.71 Å) bonds per nm², for the two new faces together.", "The slab's atoms weren't shaken in DFT, so any distortion that orders the orbitals at the face may have been missed. In our tests with a U on six faces whose ions have a choice of orbitals, shaking lowered two surface energies, by 12 and 23%.", "The slab is bare and stoichiometric. A learned potential (PET-OMat) chose its cut and starting positions, from which r²SCAN relaxed it, with its middle held. A reconstruction may have been missed.", "The remaining notes are on the crystal's structure and ground state.", "r²SCAN can choose the wrong magnetic order, or give one to a crystal that really has none."], "caution": "Some of these results are doubtful; see the notes after them.", "values": {"surface_energy_J_per_m2": 0.81, "ionisation_energy_eV": 2.84, "electron_affinity_eV": 2.68, "ionisation_energy_hse06_eV": 2.86, "electron_affinity_hse06_eV": 2.39, "work_function_eV": 2.87, "gap_at_face_eV": 0.0, "tensile_surface_stress_averaged_over_directions_N_per_m": 0.9, "outer_atoms_move_out_from_slab_middle_A": {"O": -0.18}}, "structure": {"cell": {"a": 9.787, "c": 7.215}, "sites": [["La", "4f", "1/3", "2/3", 0.0085], ["La", "6h", 0.0118, 0.2435, 0.25], ["Si", "6h", 0.4, 0.3676, 0.25], ["O", "2a", 0, 0, 0.25], ["O", "6h", 0.1585, 0.6822, 0.25], ["O", "6h", 0.5298, 0.122, 0.25], ["O", "12i", 0.093, 0.344, 0.5693]], "relaxed_in": "r²SCAN", "starting_structure": "a calculated one from the Materials Project", "slab": {"atoms": 126, "thickness_A": 16.5, "surface_cell": {"a": 9.79, "b": 12.16, "gamma": 66.3}}}, "ground_state": {"method": "r²SCAN", "program": "dft", "energy_above_hull_meV_per_atom": 49, "magnetic_order": "antiferromagnetic"}, "notes_on_the_results": {"notes": ["The surface energy isn't converged with thickness, or else the two slabs' spins or orbitals are in different states: a thinner slab gives 0.89 J/m².", "The slab has next to no gap. That may be because its faces have states of their own, but also because its d or f electrons have filled other orbitals than in the crystal, so all its values are doubtful.", "HSE06 was run on a mesh that is coarse for a slab with no gap, so its band edges are less sure.", "The surface stress isn't converged with thickness: a thinner slab gives 0.5 N/m.", "Another cut of this face gives 0.73 J/m².", "The remaining notes are on the crystal's structure and ground state.", "In r²SCAN, a gap as narrow as this crystal's is often half the real one, or less."]}, "run_times": {"this_property": ["The learned potential PET-OMat, first guess at the structure, which DFT may not use (42 atoms): 11 s on 4 vCPUs (AMD EPYC).", "The learned potential PET-OMat, screening and relaxations of candidate slabs, 4 runs: from 2.4 min (at most 96 atoms, 1 face) to 27 min (at most 200 atoms, 9 faces) on 16 vCPUs (AMD EPYC), summing to 39 min.", "r²SCAN relaxation in a fixed cell, 2 runs (84 atoms, spin-polarised, cell with vacuum): 15 s (9 k-points, 6 steps) and 23 s (6 k-points, 14 steps) on one H100 GPU.", "r²SCAN relaxation in a fixed cell, 3 runs (84 atoms, spin-polarised, cell with vacuum): from 5.9 min (12 k-points, 10 steps) to 7.8 min (6 k-points, 14 steps) on 16 vCPUs, summing to 21 min.", "r²SCAN single point (84 atoms, 9 k-points, spin-polarised, cell with vacuum): 4.3 min on 16 vCPUs (Intel Xeon).", "r²SCAN single point, 3 runs (84 atoms, cell with vacuum): from 5 s (12 k-points) to 7 s (9 k-points, spin-polarised) on one H100 GPU, summing to 19 s.", "r²SCAN single point, 4 runs (42 atoms): from 37 s (48 k-points) to 4.4 min (48 k-points, spin-polarised) on 4 vCPUs, summing to 11 min.", "r²SCAN relaxation in a fixed cell, 9 runs (spin-polarised, cell with vacuum): from 6.1 min (84 atoms, 12 k-points, 10 steps) to 46 min (126 atoms, 6 k-points, 19 steps) on 16 vCPUs (AMD EPYC), summing to 2.4 h.", "r²SCAN relaxation in a fixed cell, 2 runs (126 atoms, 12 k-points, spin-polarised, cell with vacuum): 13 min (6 steps) and 21 min (9 steps) on 32 vCPUs (AMD EPYC).", "r²SCAN single point, 11 runs: from 36 s (84 atoms, 6 k-points, cell with vacuum) to 5.2 min (42 atoms, 384 k-points, spin-polarised) on 16 vCPUs, summing to 28 min.", "r²SCAN single point, 3 runs (126 atoms, spin-polarised, cell with vacuum): from 11 min (48 k-points) to 14 min (30 k-points) on 32 vCPUs (AMD EPYC), summing to 38 min.", "r²SCAN single point with band energies, 4 runs (spin-polarised): from 27 s (42 atoms, 36 k-points, bands at 1 k-point) to 12 min (126 atoms, 12 k-points, bands at 14 k-points, cell with vacuum) on 16 vCPUs, summing to 19 min.", "r²SCAN single point with band energies, 2 runs (126 atoms, 30 k-points, bands at 14 k-points, spin-polarised, cell with vacuum): 17 to 20 min each on 32 vCPUs (AMD EPYC).", "HSE06 single point with band energies (42 atoms, 3×3×3 k-mesh, bands at 3 k-points, spin-polarised): 2.3 min on 32 vCPUs (AMD EPYC).", "HSE06 single point with band energies, 3 runs (42 atoms, 3×3×3 k-mesh, spin-polarised): from 3.1 min to 5.6 min (both of those: bands at 9 k-points) on 32 vCPUs, summing to 13 min.", "HSE06 single point, 5 runs (84 atoms, cell with vacuum): from 3.8 min (9 k-points) to 19 min (6 k-points, spin-polarised) on 16 vCPUs (AMD EPYC), summing to 47 min.", "r²SCAN relaxation in a fixed cell (126 atoms, 20 k-points, spin-polarised, cell with vacuum, 5 steps): 4.6 h on 16 vCPUs (AMD EPYC).", "Together these used 222 vCPU-hours and 57 s of an H100.", "These runs were for 5 cuts of its faces together."]}}